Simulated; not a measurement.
{"formula": "MgCdTeSe", "space_group": "R3m", "property": "surface energy and band edges", "of": {"face": "(0 1 -1 5)", "terminations": ["Te, with Cd at 0.22 Å beneath it as cut", "Mg, with Se at 0.52 Å beneath it as cut"]}, "method": {"name": "r²SCAN+rVV10 on a slab", "program": "dft"}, "notes": ["The cut breaks 2.4 Cd–Se (2.65 Å), 2.4 Cd–Te (2.78 Å) and 2.4 Mg–Se (2.63 Å) bonds per nm², for the two new faces together.", "The slab's two sides differ, so its energy and stress are their means, and any pair of numbers is in the order of the terminations.", "The slab is bare and stoichiometric. A learned potential (PET-OMat) chose its cut.", "The values leave out spin–orbit coupling.", "The remaining notes are on the crystal's structure and ground state.", "The gap in r²SCAN+rVV10 is typically 20 to 30% too narrow, by our tests.", "With spin–orbit coupling a gap in r²SCAN+rVV10 is usually too narrow, so it needn't be nearer the real one than the gap without."], "caution": "Some of these results are doubtful; see the notes after them.", "values": {"mean_surface_energy_J_per_m2": null, "ionisation_energy_eV": null, "electron_affinity_eV": null}, "structure": {"cell": {"a": 4.409, "c": 21.656}, "sites": [["Mg", "3a", 0, 0, 0], ["Cd", "3a", 0, 0, 0.4864], ["Te", "3a", 0, 0, 0.8709], ["Se", "3a", 0, 0, 0.364]], "relaxed_in": "r²SCAN+rVV10", "starting_structure": "a calculated one from the Alexandria database", "slab": {"atoms": 28, "thickness_A": 20.0, "surface_cell": {"a": 4.41, "b": 9.87, "gamma": 77.1}}}, "ground_state": {"method": "r²SCAN+rVV10", "program": "dft", "energy_above_hull_meV_per_atom": 72, "magnetic_order": "none"}, "notes_on_the_results": {"notes": ["As cut, the slab seems to have an electric field inside, from a polar cut or from charge that passes between its sides, and it wasn't relaxed. Another termination of this face needn't have one. Such a field tilts a slab's levels, and makes its energy depend on its thickness. So its figures are unreliable, and none is given as a value."], "on_the_method": {"known_error": "None applies, since it gives no value."}}, "run_times": {"this_property": ["The learned potential PET-OMat, first guess at the structure, which DFT may not use (4 atoms): 12 s on 4 vCPUs (AMD EPYC).", "The learned potential PET-OMat, screening and relaxations of candidate slabs, 5 runs (at most 128 atoms): from 51 s (1 face) to 2.8 min (12 faces) on 16 vCPUs, summing to 6.8 min.", "r²SCAN+rVV10 relaxation in a fixed cell (28 atoms, 9 k-points, cell with vacuum, 4 steps): 81 s on 4 vCPUs (Intel Xeon 6975P-C).", "r²SCAN+rVV10 single point, 3 runs: from 7 s (4 atoms, 110 k-points) to 49 s (28 atoms, 9 k-points, cell with vacuum) on 4 vCPUs, summing to 73 s.", "r²SCAN+rVV10 relaxation in a fixed cell, 3 runs (cell with vacuum): from 24 s (20 atoms, 8 k-points, 5 steps) to 44 s (28 atoms, 8 k-points, 6 steps) on 16 vCPUs (AMD EPYC), summing to 1.9 min.", "r²SCAN+rVV10 single point, 13 runs (cell with vacuum): from 15 s (20 atoms, 15 k-points) to 3.1 min (40 atoms, 64 k-points) on 16 vCPUs (AMD EPYC), summing to 14 min.", "r²SCAN+rVV10 single point, 7 runs: from 11 s (4 atoms, 120 k-points) to 2.1 min (4 atoms, 1,984 k-points) on 4 vCPUs (AMD EPYC), summing to 5.9 min.", "r²SCAN+rVV10 single point with band energies, 2 runs (cell with vacuum): 59 s (28 atoms, 15 k-points, bands at 26 k-points) and 76 s (40 atoms, 9 k-points, bands at 20 k-points) on 16 vCPUs (AMD EPYC).", "r²SCAN+rVV10 single point with band energies, 2 runs (4 atoms, bands at 1 k-point): 7 s (64 k-points) and 8 s (108 k-points) on 4 vCPUs (AMD EPYC).", "HSE06 single point, 3 runs: from 9 s (4 atoms, 108 k-points) to 53 s (28 atoms, 4 k-points, cell with vacuum) on 16 vCPUs (AMD EPYC), summing to 1.9 min.", "Together these used 7.8 vCPU-hours.", "These runs were for 7 cuts of its faces together."]}}